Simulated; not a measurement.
{"formula": "Y2SiAs", "space_group": "Cmcm", "property": "Bader charges", "method": {"name": "r²SCAN, with Bader's analysis of the density", "program": "our DFT code", "known_error": "In our tests on over 100 crystals, our DFT code's and VASP's mean charges of an element differed by 0.01 e in the median, and by about 0.3 e at most, in perchlorates, where our DFT code's match a calculation with all the electrons."}, "notes": ["Sites are numbered by element in the order of the structure's list, and are given only where an element's atoms differ by 0.05 e or more.", "A Bader charge is not an oxidation state: in a salt it's usually smaller, and in an alloy it also counts how the atoms share the space.", "Our own script averages the atoms' charges, and gives any maximum of the density on a bond between two like atoms of a non-metal or metalloid to those atoms.", "Electrons between the atoms, as in an electride, count as an atom's unless the density has a maximum there."], "values": {"mean_charges_e": {"Y": 1.68, "Si": -1.44, "As": -1.92}, "charges_of_unlike_sites_e": {"Y1": 1.59, "Y2": 1.77}, "mean_basin_volumes_Å3": {"Y": 16.2, "Si": 27.9, "As": 33.4}}, "structure": {"cell": {"a": 4.216, "b": 22.466, "c": 3.956}, "sites": [["Y", "4c", 0, 0.0641, 0.25], ["Y", "4c", 0, 0.3153, 0.25], ["Si", "4c", 0, 0.4634, 0.25], ["As", "4c", 0, 0.1877, 0.25]], "relaxed_in": "r²SCAN", "starting_structure": "a calculated one from the Alexandria database"}, "ground_state": {"method": "r²SCAN", "program": "our DFT code", "energy_above_hull_meV_per_atom": 38, "magnetic_order": "none"}, "run_times": {"this_property": ["Our DFT code, r²SCAN single point with Bader charges (8 atoms, 528 k-points): 25 s on 4 vCPUs (AMD EPYC)."]}}